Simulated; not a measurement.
{"property": "core-level binding energies and their shifts (XPS)", "surface": "bare RuAl(110)", "species": "GaMe3 (trimethylgallium), after a reaction on the surface. It is split into CH3Ga (bonded to the surface's Ru), CH3 (bonded to the surface's Ru) and CH3 (bonded to the surface's Al and Ru). Within the adsorbate 2 Ga–C bonds opened.", "structure_from": "r²SCAN+rVV10 in our DFT code relaxed it, after a search with a learned potential. That search was for the whole adsorbate and met this product on the way, so other products may lie lower, and the barrier to it wasn't calculated. In that functional it lies at -3.15 eV from the clean slab and the free adsorbate.", "series": ["Core levels of the products of the adsorption of compounds of Ga on bare RuAl(110), changing the ligands", "Core levels of the products of the adsorption of the compounds MMe3 on bare RuAl(110), changing the central atom M", "Core levels of the products of the adsorption of GaMe3 on bare silicides and aluminides, changing the compound"], "slab": "The slab was cut from the bulk crystal, with 4 atomic layers. The lowest 2 are held at the bulk's places. Here its cell has 32 Ru, 32 Al, Ga, 3 C and 9 H in all, on 1.00 nm², which makes 1.00 of the added species per nm².", "definition": "A binding energy is the energy that takes one electron out of that atom's core shell, with the other electrons relaxed and the nuclei held, as in the main line of an X-ray photoelectron spectrum (XPS). It counts from the Fermi level. For a shift from a gas, the clean face's work function is added. A shift is this line less the other, so that a positive one is a higher binding energy. Its initial-state part is the change in the depth of the shell's Kohn–Sham level without a hole, and its final-state part is the rest, which is negative where the hole is better screened. Satellites, multiplets and vibrations are left out.", "method": "Plane-wave PAW DFT in VASP 6.6.1, in r²SCAN, RPBE and PBEsol, all on that one structure, with a cutoff of 450 eV, real-space projectors, Gaussian smearing of 0.15 eV, a Γ-centred 3×3 mesh, and the Coulomb kernel cut off across the vacuum. The PAW files are Ru, Al_GW, Ga_d, C and H. Each energy is the difference of two self-consistent total energies, with and without the hole (ΔSCF). The hole is spherical and has no spin, and the rest of the core is frozen. The runs have no spin. The electron goes to the Fermi level. Our own classical correction, for a charge and its mirror image with the calculated dipole, takes out the repulsion of the hole's periodic images. Charges are Bader's, from critic2, and count the hole's own. They're only a rough guide to a shift, since a hole makes its atom's basin swell, and the border between two atoms of one element moves easily. So a species' gain of Bader electrons overstates what the hole draws from the slab, most of all where its atom is bonded to the surface. A bond here is a distance within about 0.4 Å of the sum of two covalent radii.", "scale": "The calculation gives only differences, so each functional is made to match one measured line of each element, which no shift depends on: Ga 2p3/2 at 1116.4 eV from the Fermi level in gallium (as given by the X-Ray Data Booklet); C 1s at 290.84 eV in CH4 gas (as given by Wang and Chong, 2025); Ru 3d5/2 at 280 eV from the Fermi level in ruthenium (as given by the X-Ray Data Booklet); Al 2p3/2 at 72.7 eV from the Fermi level in aluminium (as given by Preobrajenski et al., 2021).", "known_errors": "Our lab check was on faces of metals, clean and with atoms or small molecules. r²SCAN missed 19 measured shifts of the substrate's own top atoms by 0.07 eV on average, or 20% of their mean size (RPBE by 0.06 eV and PBEsol by 0.06 eV), and by 0.1 at most, and had the right sign in 15 of the 15 of 0.2 eV or more. It missed 34 binding energies by 0.20 eV on average, or 0.05% (RPBE by 0.26 eV and PBEsol by 0.27 eV), and by 0.7 at most. In a change of those from one species or surface to another it missed by 0.29 eV, or 23% of the changes' mean size. That met our own marks. It had no case like this one, with such a species on this sort of substrate, so these values' errors may be larger. The scale of Ga, Ru and Al is set in a metallic crystal, and carries over to other materials less well. On such scales r²SCAN's binding energies of gases were off from measurements by -0.1 to +0.1 eV for Sn, -1.2 to -0.3 eV for Ti, -1.1 to -0.3 eV for Cr, +0.3 to +0.4 eV for Fe and +0.2 to +0.9 eV for Co (at most 0.3%), and no other element was tested. A distance between such a line and another element's has that error too, and shifts between like compounds should be surer. On the molecules by which we chose the PAW files, r²SCAN's shifts differed on average from those of all-electron PySCF, whose whole core relaxes, by 0.04 eV for Ga (2%; 4 molecules; 0.29 eV in the final-state part alone), 0.05 eV for C (1%; 10 molecules; 0.03 eV in the final-state part alone), 0.34 eV for Ru (5%; 3 molecules; 0.07 eV in the final-state part alone) and 0.15 eV for Al (6%; 6 molecules; 0.09 eV in the final-state part alone). In tests on Al, Cu or Ru, a line moved by 0.02 eV on average and 0.07 at most with the holes twice as far apart, at the same coverage (6 holes, in PBEsol); by 0.01 eV on average and 0.02 at most with a finer k-mesh (6 holes, in PBEsol); by 0.04 eV on average and 0.14 at most with a cutoff of 600 eV and exact projectors (6 holes, in r²SCAN). At the top of a tall species the holes' distance moved one by 0.11 eV. No thicker slab of a metal was tested. No shift of a surface species from a free molecule was checked against measurements, and such a one also has the error of the face's vacuum level. The lines are for this coverage, and include the field of the species in the other cells. In three PBEsol tests outside metals, a quarter of the coverage moved a line by 0.14 to 0.37 eV, or 14 to 27% of the species' change to the vacuum level. A line also depends on its structure: bonds 0.02 Å shorter moved one molecule's Hf 4f by 0.22 eV.", "not_calculated": "The lines of 1 further sort of atom in or beside the species.", "substrate": {"about": "Its own lines are of a hole in a supercell of 128 atoms of the bulk crystal, at the slab's calculated lattice. The scales' crystals have lattices of their own, so even a pure metal's line can differ a little from the one that sets its scale.", "binding_energy_eV": {"Ru 3d5/2": {"r²SCAN": 278.67, "RPBE": 278.71, "PBEsol": 278.68}, "Al 2p3/2": {"r²SCAN": 71.62, "RPBE": 71.71, "PBEsol": 71.67}}, "clean_face's_work_function_eV": {"r²SCAN": 4.75, "RPBE": 4.58, "PBEsol": 4.8}, "work_function_with_the_species_in_r²SCAN_eV": 4.13}, "lines": [{"line": "Ga 2p3/2", "atom": "Ga1", "which_is": "Ga in CH3Ga, bonded to C, and to 2 Ru of the surface", "atoms_like_it_with_itself": 1, "bond_lengths_ang": {"C": [1.95], "surface Ru": [2.42, 2.47]}, "height_over_the_clean_face's_outermost_heavy_atom_ang": 2.0, "binding_energy_eV": {"r²SCAN": 1116.14, "RPBE": 1116.16, "PBEsol": 1116.15}, "shifts": [{"from": "free GaMe3's Ga bonded to 3 C", "eV": {"r²SCAN": -2.27, "RPBE": -2.27, "PBEsol": -2.13}, "initial-state_part_in_r²SCAN_eV": 1.01, "final-state_part_in_r²SCAN_eV": -3.28}], "in_r²SCAN": {"bader_charge_without_and_with_the_hole_e": [0.59, 0.44], "species'_gain_of_bader_electrons_with_the_hole": 1.1, "correction_for_the_hole's_images_already_included_eV": -0.01}}, {"line": "C 1s", "atom": "C2", "which_is": "C in CH3, bonded to 3 H, and to Al and 2 Ru of the surface", "atoms_like_it_with_itself": 1, "bond_lengths_ang": {"H": [1.1, 1.12, 1.13], "surface Al": [2.25], "surface Ru": [2.27, 2.29]}, "height_over_the_clean_face's_outermost_heavy_atom_ang": 1.7, "binding_energy_eV": {"r²SCAN": 284.18, "RPBE": 284.22, "PBEsol": 284.27}, "shifts": [{"from": "free GaMe3's C bonded to 3 H and Ga", "eV": {"r²SCAN": -0.65, "RPBE": -0.76, "PBEsol": -0.61}, "initial-state_part_in_r²SCAN_eV": 2.51, "final-state_part_in_r²SCAN_eV": -3.16}], "in_r²SCAN": {"bader_charge_without_and_with_the_hole_e": [-0.65, -1.29], "species'_gain_of_bader_electrons_with_the_hole": 0.64, "correction_for_the_hole's_images_already_included_eV": 0.0}}, {"line": "C 1s", "atom": "C3", "which_is": "C in CH3, bonded to 3 H, and to 2 Ru of the surface", "atoms_like_it_with_itself": 1, "bond_lengths_ang": {"H": [1.09, 1.09, 1.18], "surface Ru": [2.21, 2.35]}, "height_over_the_clean_face's_outermost_heavy_atom_ang": 1.9, "binding_energy_eV": {"r²SCAN": 283.88, "RPBE": 283.96, "PBEsol": 284.02}, "shifts": [{"from": "free GaMe3's C bonded to 3 H and Ga", "eV": {"r²SCAN": -0.95, "RPBE": -1.02, "PBEsol": -0.85}, "initial-state_part_in_r²SCAN_eV": 2.09, "final-state_part_in_r²SCAN_eV": -3.04}], "in_r²SCAN": {"bader_charge_without_and_with_the_hole_e": [-0.37, -1.14], "species'_gain_of_bader_electrons_with_the_hole": 0.74, "correction_for_the_hole's_images_already_included_eV": -0.01}}, {"line": "C 1s", "atom": "C4", "which_is": "C in CH3Ga, bonded to 3 H and Ga", "atoms_like_it_with_itself": 1, "bond_lengths_ang": {"H": [1.09, 1.09, 1.09], "Ga": [1.95]}, "height_over_the_clean_face's_outermost_heavy_atom_ang": 3.9, "binding_energy_eV": {"r²SCAN": 283.81, "RPBE": 283.9, "PBEsol": 283.91}, "shifts": [{"from": "free GaMe3's C bonded to 3 H and Ga", "eV": {"r²SCAN": -1.02, "RPBE": -1.08, "PBEsol": -0.96}, "initial-state_part_in_r²SCAN_eV": 1.07, "final-state_part_in_r²SCAN_eV": -2.09}], "in_r²SCAN": {"bader_charge_without_and_with_the_hole_e": [-0.38, -1.2], "species'_gain_of_bader_electrons_with_the_hole": 0.81, "correction_for_the_hole's_images_already_included_eV": -0.16}}, {"line": "Ru 3d5/2", "atom": "Ru5", "which_is": "surface Ru bonded to 6 Al and 4 Ru, and to C and Ga of the species", "atoms_like_it_with_itself": 1, "bond_lengths_ang": {"Al": [2.56, 2.59, 2.61, 2.64, 2.64, 2.76], "Ru": [2.82, 3.09, 3.1, 3.15], "species C": [2.21], "species Ga": [2.47]}, "height_over_the_clean_face's_outermost_heavy_atom_ang": 0.2, "binding_energy_eV": {"r²SCAN": 279.0, "RPBE": 279.01, "PBEsol": 278.98}, "shifts": [{"from": "the substrate's own line", "eV": {"r²SCAN": 0.34, "RPBE": 0.3, "PBEsol": 0.3}, "initial-state_part_in_r²SCAN_eV": 0.33, "final-state_part_in_r²SCAN_eV": 0.01}], "in_r²SCAN": {"bader_charge_without_and_with_the_hole_e": [-1.49, -1.4], "correction_for_the_hole's_images_already_included_eV": 0.0}}, {"line": "Al 2p3/2", "atom": "Al6", "which_is": "surface Al bonded to 6 Ru and 4 Al, and to C of the species", "atoms_like_it_with_itself": 1, "bond_lengths_ang": {"Ru": [2.56, 2.56, 2.57, 2.57, 2.62, 2.64], "Al": [2.9, 2.96, 2.98, 3.02], "species C": [2.25]}, "height_over_the_clean_face's_outermost_heavy_atom_ang": 0.0, "binding_energy_eV": {"r²SCAN": 72.19, "RPBE": 72.25, "PBEsol": 72.22}, "shifts": [{"from": "the substrate's own line", "eV": {"r²SCAN": 0.57, "RPBE": 0.54, "PBEsol": 0.55}, "initial-state_part_in_r²SCAN_eV": 0.67, "final-state_part_in_r²SCAN_eV": -0.1}], "in_r²SCAN": {"bader_charge_without_and_with_the_hole_e": [1.92, 0.58], "correction_for_the_hole's_images_already_included_eV": 0.0}}, {"line": "Ru 3d5/2", "atom": "Ru7", "which_is": "surface Ru bonded to H, 6 Al and 4 Ru, and to C of the species", "atoms_like_it_with_itself": 2, "bond_lengths_ang": {"H": [2.05], "Al": [2.54, 2.57, 2.59, 2.6, 2.64, 2.65], "Ru": [2.91, 3.01, 3.03, 3.03], "species C": [2.29]}, "height_over_the_clean_face's_outermost_heavy_atom_ang": 0.1, "binding_energy_eV": {"r²SCAN": 278.77, "RPBE": 278.8, "PBEsol": 278.78}, "shifts": [{"from": "the substrate's own line", "eV": {"r²SCAN": 0.1, "RPBE": 0.09, "PBEsol": 0.1}, "initial-state_part_in_r²SCAN_eV": 0.21, "final-state_part_in_r²SCAN_eV": -0.11}], "in_r²SCAN": {"bader_charge_without_and_with_the_hole_e": [-1.56, -1.42], "correction_for_the_hole's_images_already_included_eV": 0.0}}, {"line": "Ru 3d5/2", "atom": "Ru8", "which_is": "surface Ru bonded to 6 Al and 4 Ru, and to C of the species", "atoms_like_it_with_itself": 1, "bond_lengths_ang": {"Al": [2.54, 2.56, 2.59, 2.62, 2.63, 2.65], "Ru": [2.91, 3.01, 3.01, 3.03], "species C": [2.27]}, "height_over_the_clean_face's_outermost_heavy_atom_ang": 0.1, "binding_energy_eV": {"r²SCAN": 278.79, "RPBE": 278.82, "PBEsol": 278.8}, "shifts": [{"from": "the substrate's own line", "eV": {"r²SCAN": 0.13, "RPBE": 0.11, "PBEsol": 0.12}, "initial-state_part_in_r²SCAN_eV": 0.22, "final-state_part_in_r²SCAN_eV": -0.09}], "in_r²SCAN": {"bader_charge_without_and_with_the_hole_e": [-1.54, -1.41], "correction_for_the_hole's_images_already_included_eV": 0.0}}], "agreement_of_the_functionals": {"shifts_whose_sign_they_agree_on": 7, "shifts_whose_sign_they_disagree_on": 0, "other_shifts_within_0.1_eV_of_zero_in_one_or_more": 1, "their_mean_span": "0.08 eV, or 11% of the shifts' mean size"}, "clean_face's_top_atoms'_binding_energies_in_r²SCAN_eV": ["Ru bonded to 6 Al and 4 Ru, 0.0 Å deep: 278.53", "Al bonded to 6 Ru and 4 Al, 0.0 Å deep: 71.71", "Al bonded to 8 Ru and 6 Al, 2.1 Å deep: 71.68", "Ru bonded to 8 Al and 6 Ru, 2.1 Å deep: 278.81"], "structure": {"about": "In Å, with z along the outward normal. The atoms with lines are numbered, and the rest of the species and the slab's nearest atoms follow.", "cell_ang": [[11.907, 0.0, 0.0], [-5.954, 8.42, 0.0], [0.0, 0.0, 21.0]], "atoms": ["Ga1 0.00 0.00 0.00", "C2 6.03 -3.47 -0.29", "C3 3.07 -0.27 -0.08", "C4 0.00 0.03 1.95", "Ru5 1.70 0.02 -1.79", "Al6 6.04 -1.98 -1.97", "Ru7 7.50 -4.17 -1.90", "Ru8 4.59 -4.16 -1.90", "H 2.85 0.54 0.62", "H 4.25 -0.22 -0.08", "H 2.93 -1.21 0.47", "H 5.16 -4.05 0.12", "H 6.03 -2.52 0.26", "H 6.94 -4.02 0.07", "H -1.01 -0.10 2.34", "H 0.63 -0.78 2.34", "H 0.39 0.98 2.30", "Ru 4.52 0.07 -1.89", "Ru -1.44 0.03 -1.95", "Al 9.01 -6.21 -2.02", "Al 3.08 -2.13 -2.02", "Ru 4.57 -2.07 -4.07", "Al 3.10 -6.25 -1.97", "Ru 7.53 -2.07 -4.06", "Ru 7.59 0.06 -2.00", "Al 9.01 -2.09 -1.95", "Al 6.05 -4.18 -4.04", "Al 0.11 2.08 -2.02", "Al 3.08 0.04 -4.05", "Al 0.11 -2.07 -1.98", "Al 9.02 -4.18 -4.06", "Al 3.08 -4.18 -4.07", "Al 0.10 0.03 -4.04", "Al 6.05 0.04 -4.06", "Ru 1.59 -4.20 -1.98", "Ru 4.56 -6.28 -4.07", "Ru 7.54 -6.29 -4.07", "Ru 10.52 -4.18 -1.98", "Ru 1.58 -2.07 -4.06", "Al 6.05 2.12 -1.97"]}, "run_times": ["the ground state of a slab in VASP, in PBEsol and then RPBE and then r²SCAN (77 atoms): 933 s on 16 vCPUs (Intel Xeon).", "a core hole of a slab in VASP, in PBEsol and then RPBE and then r²SCAN, 8 runs (77 atoms): 715 to 1,387 s each on 16 vCPUs (AMD EPYC)."]}